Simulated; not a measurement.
{"formula": "Ca2FeAl2HSi4BO16", "space_group": "P-1", "property": "orbital make-up of the electronic states", "method": {"name": "r²SCAN+U (U = 2.5 eV on Fe), with Löwdin's projections of the states", "program": "our DFT code", "known_error": "In our tests on eleven compounds of Cr to Ni, VASP's U, which acts on other orbitals than our DFT code's, gave the d states 1 to 9 points more of the valence edge, in one made the lowest empty state another band's, and moved the d states' centre up by up to 0.4 eV and the anion's p down by up to 0.6 in the five where those were compared, while another choice of orbitals often changes a share by 10 to 60% of itself."}, "notes": ["Our DFT code projects the states on free atoms' orbitals, made orthogonal by Löwdin's method, and our own script averages over energy, so counts and shares are approximate.", "A shell's centre is the mean energy of the middle 80% of its filled states, over all its element's atoms, and its marks are the means around their 10% and 90% points. Its count includes its share of the bonds, so a formally empty shell has one too.", "What a shell has below the lowest energy that is counted, as in the 2s bands of N, O and F, is left out, so its count can be short.", "Energies are from the valence-band top, and states are counted down to −12 eV. A shell may have gaps between its marks, so its centre is a mean and needn't be a level. Weight in a distant band can pull a mark far out, and the centre too.", "The U lowers the filled states of the shell that it acts on and raises the empty ones, so these figures depend on its size.", "The shares of the highest filled and the lowest empty state are means over any states that are degenerate with them. Those within 0.3 eV can differ, since a flatter band nearby can outweigh that state.", "The rest of the states lies in shells that aren't named, such as most elements' outer s, or in no orbital, as between the atoms. Most metals' empty p shells aren't projected on, so their neighbours' counts and shares take in part of that weight.", "The empty d shell of Ca is projected on for the shares, and not for the counts.", "The d shell of Ca is wide enough to take in part of the neighbours' states, so its weight in the filled states can be too high.", "The remaining notes are on the crystal's structure and ground state.", "In our tests on oxides, the gap in r²SCAN with a U missed measured ones by 0.5 eV on average, and was about as often too wide as too narrow.", "r²SCAN+U can choose the wrong magnetic order, or give one to a crystal that really has none."], "caution": "The crystal's structure or ground state is in some doubt; see the notes after the results.", "structure": {"cell": {"a": 7.13, "b": 8.982, "c": 9.213, "alpha": 88.33, "beta": 77.4, "gamma": 81.71}, "sites": [["Ca", "2i", 0.185, 0.4178, 0.0991], ["Ca", "2i", 0.2505, 0.8937, 0.6525], ["Fe", "2i", 0.2328, 0.611, 0.4102], ["Al", "2i", 0.0529, 0.2461, 0.8008], ["Al", "2i", 0.3518, 0.0783, 0.9354], ["H", "2i", 0.0089, 0.8769, 0.9578], ["Si", "2i", 0.2075, 0.2659, 0.4503], ["Si", "2i", 0.2188, 0.9774, 0.2749], ["Si", "2i", 0.3042, 0.5103, 0.7438], ["Si", "2i", 0.3588, 0.7302, 0.9802], ["B", "2i", 0.4622, 0.2111, 0.6337], ["O", "2i", 0.0219, 0.9343, 0.2423], ["O", "2i", 0.0508, 0.3108, 0.6041], ["O", "2i", 0.0964, 0.1779, 0.9948], ["O", "2i", 0.1257, 0.4334, 0.8438], ["O", "2i", 0.1308, 0.131, 0.3723], ["O", "2i", 0.2047, 0.677, 0.1232], ["O", "2i", 0.227, 0.4036, 0.3384], ["O", "2i", 0.2365, 0.6382, 0.6332], ["O", "2i", 0.2788, 0.884, 0.8996], ["O", "2i", 0.3246, 0.1458, 0.7456], ["O", "2i", 0.3284, 0.8598, 0.3817], ["O", "2i", 0.3804, 0.0051, 0.1275], ["O", "2i", 0.401, 0.586, 0.8648], ["O", "2i", 0.4168, 0.1887, 0.4869], ["O", "2i", 0.4365, 0.255, 0.9804], ["O", "2i", 0.4682, 0.3746, 0.657]], "relaxed_in": "r²SCAN+U (U = 2.5 eV on Fe)", "starting_structure": "a calculated one from the Materials Project"}, "values": {"filled_shells": {"Fe 3d": {"electrons_per_atom": 6.2, "centre_eV": -3.3, "lower_mark_eV": -5.9, "upper_mark_eV": -0.3}, "Al 3p": {"electrons_per_atom": 0.7, "centre_eV": -6.06, "lower_mark_eV": -8.4, "upper_mark_eV": -3.9}, "H 1s": {"electrons_per_atom": 0.3, "centre_eV": -7.79, "lower_mark_eV": -9.1, "upper_mark_eV": -5.4}, "Si 3p": {"electrons_per_atom": 0.9, "centre_eV": -6.2, "lower_mark_eV": -8.6, "upper_mark_eV": -3.7}, "B 2p": {"electrons_per_atom": 1.0, "centre_eV": -7.52, "lower_mark_eV": -9.3, "upper_mark_eV": -5.2}, "O 2p": {"electrons_per_atom": 5.2, "centre_eV": -4.56, "lower_mark_eV": -8.0, "upper_mark_eV": -2.4}}, "shares_within_0.3_eV_of_the_valence_band_top_percent": {"Fe 3d": 91, "O 2p": 7, "the rest": 2}, "shares_within_0.3_eV_of_the_conduction_band_bottom_percent": {"Fe 3d": 91, "O 2p": 4, "Si 3p": 1, "the rest": 4}, "shares_of_the_highest_filled_state_percent": {"Fe 3d": 91, "O 2p": 7, "the rest": 2}, "shares_of_the_lowest_empty_state_percent": {"Fe 3d": 82, "O 2p": 3, "Si 3p": 1, "Ca 3d": 1, "the rest": 12}, "other_spins_edge_below_the_valence_band_top_eV": 1.42, "other_spins_edge_above_the_conduction_band_bottom_eV": 0.47, "top_and_bottom_have_opposite_spins": false}, "ground_state": {"method": "r²SCAN+U", "program": "our DFT code", "energy_above_hull_meV_per_atom": 0, "magnetic_order": "ferromagnetic", "kind_of_order_is_decided_in_this_method": false}, "notes_on_the_results": {"notes": ["The remaining notes are on the crystal's structure and ground state.", "The magnetic order is undecided, since the lowest states are too close to rank with confidence.", "The gap depends on the order: in r²SCAN+U and on the same k-points, another state, with opposed spins and no net moment, has a gap that is 0.05 eV wider.", "The electrons with a U may settle in several states, and this is the lowest that a search found in this cell."]}, "run_times": {"this_property": ["Our DFT code, r²SCAN+U single point with density of states, 2 runs (54 atoms, 36 k-points, 392-point k-mesh for the density of states, spin-polarised): 5.2 to 7.6 min each on 16 vCPUs (AMD EPYC).", "Of these, the runs added for the analysis of the shells (methods run: r²SCAN+U) used 2.0 vCPU-hours.", "Of these, the runs added for the analysis of the band edges (methods run: r²SCAN+U) used 83 vCPU-minutes.", "A calculation may also rest on runs that weren't added for it."]}}